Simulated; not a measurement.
{"formula": "SrAlGeF", "space_group": "P4/nmm", "property": "phonon spectrum", "method": {"name": "harmonic phonons by finite displacements in r²SCAN", "program": "The DFT code for the forces and phonopy 4.13 for the interpolation, with our own scripts for the force constants and sums", "known_error": "In our tests on crystals that r²SCAN makes metals without moments, the entropy at 298 K was typically 2% from the measured one and at worst 13% too low (13 crystals), the highest optical frequency at Γ, without any longitudinal shift, typically 4% and at worst 14% (14), and the zone's boundary wasn't tested."}, "notes": ["The force constants are from frozen waves at 7 distinct wavevectors, on a superlattice that is at least 11 Å across.", "The electrons are smeared by 0.15 eV, which weakens any anomaly that comes from the Fermi surface.", "The sums over the modes are given whether or not the crystal survives to each temperature, and leave out anharmonicity, thermal expansion and the electrons' part.", "The k-points can move a metal's low modes far: in our tests a denser mesh raised one by half in one metal, and made a large imaginary one real in another.", "An instability that the Fermi surface causes between the calculated wavevectors could be missed, as could a weak one to a uniform strain.", "The Debye temperature is that of a Debye spectrum with the same mean frequency, and can lie far from the usual one, which rests on the sound waves.", "The dispersion's lines are in the reciprocal axes of the conventional cell, and run from Γ up to the wave that doubles the primitive cell. A point with * is interpolated, which is least sure for the lowest branches, and can make a real mode imaginary."], "caution": "Some of these results are doubtful; see the notes after them.", "values": {"has_imaginary_modes": false, "highest_frequency_cm-1": 367, "optical_frequencies_at_gamma_cm-1": [78, 78, 91, 91, 97, 121, 121, 164, 188, 222, 230, 230, 230, 240, 240, 270, 295, 295, 316, 316, 351], "frequencies_at_zone_boundary_cm-1": {"Z": [43, 43, 51, 51, 65, 71, 109, 109, 113, 113, 176, 183, 224, 228, 230, 230, 240, 240, 295, 295, 297, 316, 316, 351], "X": [78, 78, 91, 91, 107, 107, 113, 113, 157, 157, 184, 184, 239, 239, 259, 259, 263, 263, 283, 283, 284, 284, 327, 327], "R": [84, 84, 91, 91, 101, 101, 106, 106, 164, 164, 182, 182, 239, 239, 258, 258, 263, 263, 284, 284, 284, 284, 330, 330], "A": [104, 104, 106, 106, 113, 113, 157, 157, 169, 169, 176, 176, 205, 205, 210, 210, 236, 236, 257, 257, 320, 320, 365, 365], "M": [105, 105, 105, 105, 113, 113, 158, 158, 162, 162, 182, 182, 205, 205, 210, 210, 235, 235, 257, 257, 318, 318, 367, 367]}, "dispersion_cm-1": {"(ζ, 0, 0)": {"ζ = 0": [0, 0, 0, 78, 78, 91, 91, 97, 121, 121, 164, 188, 222, 230, 230, 230, 240, 240, 270, 295, 295, 316, 316, 351], "ζ = 1/8*": [25, 28, 51, 84, 85, 85, 96, 117, 122, 130, 163, 184, 223, 229, 233, 238, 244, 253, 265, 292, 295, 312, 313, 345], "ζ = 1/4*": [54, 57, 79, 84, 96, 99, 100, 123, 141, 156, 161, 181, 227, 230, 242, 253, 254, 255, 281, 284, 293, 296, 306, 338], "ζ = 3/8*": [75, 75, 84, 91, 97, 102, 118, 119, 154, 156, 176, 184, 234, 241, 246, 252, 269, 271, 273, 276, 290, 296, 309, 335], "ζ = 1/2": [78, 78, 91, 91, 107, 107, 113, 113, 157, 157, 184, 184, 239, 239, 259, 259, 263, 263, 283, 283, 284, 284, 327, 327]}, "(ζ, ζ, 0)": {"ζ = 0": [0, 0, 0, 78, 78, 91, 91, 97, 121, 121, 164, 188, 222, 230, 230, 230, 240, 240, 270, 295, 295, 316, 316, 351], "ζ = 1/8*": [36, 44, 67, 80, 87, 92, 111, 117, 132, 135, 163, 182, 220, 226, 231, 244, 250, 262, 270, 284, 299, 303, 312, 341], "ζ = 1/4*": [73, 79, 79, 92, 103, 121, 127, 138, 158, 160, 162, 181, 213, 218, 234, 248, 251, 256, 270, 280, 285, 309, 323, 346], "ζ = 3/8*": [86, 97, 103, 104, 108, 121, 150, 156, 159, 168, 177, 179, 209, 210, 222, 231, 235, 238, 256, 259, 311, 317, 357, 359], "ζ = 1/2": [105, 105, 105, 105, 113, 113, 158, 158, 162, 162, 182, 182, 205, 205, 210, 210, 235, 235, 257, 257, 318, 318, 367, 367]}, "(0, 0, ζ)": {"ζ = 0": [0, 0, 0, 78, 78, 91, 91, 97, 121, 121, 164, 188, 222, 230, 230, 230, 240, 240, 270, 295, 295, 316, 316, 351], "ζ = 1/8*": [12, 12, 20, 74, 74, 95, 95, 95, 120, 120, 165, 187, 223, 230, 230, 230, 240, 240, 274, 295, 295, 316, 316, 351], "ζ = 1/4*": [24, 24, 38, 67, 67, 90, 100, 100, 118, 118, 168, 186, 223, 229, 230, 230, 240, 240, 284, 295, 295, 316, 316, 351], "ζ = 3/8*": [35, 35, 54, 58, 58, 81, 105, 105, 116, 116, 173, 185, 224, 228, 230, 230, 240, 240, 293, 295, 295, 316, 316, 351], "ζ = 1/2": [43, 43, 51, 51, 65, 71, 109, 109, 113, 113, 176, 183, 224, 228, 230, 230, 240, 240, 295, 295, 297, 316, 316, 351]}}, "density_of_states": {"bin_width_cm-1": 20, "percent_of_modes": [0, 1, 2, 5, 10, 11, 5, 6, 8, 3, 3, 11, 10, 7, 7, 6, 3, 3, 1]}, "mean_frequency_cm-1": 196, "mean_frequency_by_element_cm-1": {"Sr": 123, "Al": 259, "Ge": 152, "F": 250}, "debye_temperature_of_the_mean_frequency_K": 376, "widest_gap_cm-1": 17, "branch_groups": [{"branches": 12, "range_cm-1": [0, 188], "kinetic_energy_percent": {"Sr": 47, "Ge": 43}}, {"branches": 12, "range_cm-1": [205, 367], "kinetic_energy_percent": {"F": 47, "Al": 43}}], "zero_point_energy_meV_per_atom": 36.4, "vibrational_free_energy_meV_per_atom": {"50 K": 36, "100 K": 33, "200 K": 17, "298 K": -10, "600 K": -133, "1000 K": -356}, "vibrational_entropy_J_per_K_mol_atoms": {"50 K": 2.6, "100 K": 9.3, "200 K": 21.5, "298 K": 30.3, "600 K": 46.9, "1000 K": 59.5}, "isochoric_heat_capacity_J_per_K_mol_atoms": {"50 K": 5.7, "100 K": 13.8, "200 K": 20.8, "298 K": 22.9, "600 K": 24.4, "1000 K": 24.7}, "isochoric_specific_heat_at_298_K_J_per_g_K": 0.444, "mean_on_site_force_constant_N_per_m": {"Sr": 91, "Al": 115, "Ge": 116, "F": 73}, "rms_displacement_along_one_axis_at_298_K_Å": {"Sr": 0.097, "Al": 0.094, "Ge": 0.091, "F": 0.104}, "rms_displacement_along_one_axis_at_0_K_Å": {"Sr": 0.043, "Al": 0.053, "Ge": 0.043, "F": 0.063}, "rms_displacement_by_axis_at_298_K_Å": {"Sr": {"c": 0.105, "perpendicular to c": 0.093}, "Al": {"c": 0.109, "perpendicular to c": 0.085}, "Ge": {"c": 0.095, "perpendicular to c": 0.09}, "F": {"c": 0.111, "perpendicular to c": 0.1}}}, "structure": {"origin_choice": 2, "cell": {"a": 4.107, "c": 9.396}, "sites": [["Sr", "2c", 0.25, 0.25, 0.3519], ["Al", "2a", 0.75, 0.25, 0], ["Ge", "2c", 0.25, 0.25, 0.8327], ["F", "2b", 0.75, 0.25, 0.5]], "relaxed_in": "r²SCAN", "starting_structure": "a calculated one, made by putting other elements into a structure from the Materials Project or the Crystallography Open Database and relaxing it with the learned potential PET-OMat"}, "ground_state": {"method": "r²SCAN", "program": "dft", "energy_above_hull_meV_per_atom": 0, "magnetic_order": "none"}, "notes_on_the_results": {"notes": ["The zone's boundary is listed only where a wave doubles the cell. The softest mode there has 74% of its kinetic energy on Sr, 15% on F and 11% on Ge, and moves the atoms mostly perpendicular to c.", "It's calculated as a metal, without LO–TO splitting, so if the real crystal has a gap, the top of each band of modes may be too low.", "The remaining notes are on the crystal's structure and ground state.", "The ground state's bands, in r²SCAN, touch or overlap only slightly, and that functional can close a real gap."]}, "run_times": {"this_property": ["r²SCAN single point (8 atoms, 576 k-points): 20 s on 4 vCPUs (AMD EPYC).", "r²SCAN single point, 30 runs: from 17 s (8 atoms, 576 k-points) to 2.4 min (32 atoms, 144 k-points) on 16 vCPUs (AMD EPYC), summing to 27 min.", "phonopy, phonon spectrum and thermal properties from given force constants (8 atoms): 2 s on 4 vCPUs (AMD EPYC).", "phonopy, phonon density of states from given force constants (8 atoms): 2 s on 4 vCPUs (AMD EPYC).", "phonopy, phonon dispersion from given force constants (8 atoms): 2 s on 4 vCPUs (AMD EPYC).", "Together these used 7.3 vCPU-hours."]}}